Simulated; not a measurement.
{"formula": "V4GaAl4", "space_group": "I4/mmm", "property": "magnetic ground state among collinear orders", "method": {"name": "r²SCAN", "program": "dft", "known_error": "On metals of V to Ni other than oxides and halides in our tests, it told rightly whether a magnet has a net moment or is an antiferromagnet in 82 of 96, made strong magnets' net moments 14% too large on average, and gave moments to 13 of 22 that have no magnetic order. Its competing phases and elements may have used any of our builds. Put on one zero, their energies agreed within 0.13 meV per atom in nine of ten, but about one magnetic run in fifty ended in another state."}, "notes": ["The moments are spins alone, and a site's is that within a sphere whose radius is about 0.4 of its atom's shortest bond.", "Plain r²SCAN's moments in the antiferromagnetic metals that we tested were about right where the measured ones are large, but 1 to 2 μB too high where those are about 2 μB or less. Plain r²SCAN also gives moments, small or large, to many metals that have no magnetic order.", "r²SCAN's large moments on V made several metals' volumes over 5% too large in our tests."], "caution": "Some of these results are doubtful; see the notes after them.", "structure": {"cell": {"a": 8.51, "c": 3.649}, "sites": [["V", "8i", 0.3244, 0, 0], ["Ga", "2a", 0, 0, 0], ["Al", "8h", 0.3313, 0.3313, 0]], "relaxed_in": "r²SCAN", "starting_structure": "a calculated one from the Alexandria database"}, "values": {"magnetic_order": "antiferromagnetic", "kind_of_order_is_decided_in_this_method": true, "net_moment_μB_per_formula_unit": 0.0, "site_moments_μB": {"V": [1.65, -1.65]}, "list_of_orders": [{"order": "the ground state's order (spins opposed in all of the V–V pairs at 2.79 Å and all at 3.90 Å)", "energy_meV_per_magnetic_atom": -109}, {"order": "spins opposed in all of the V–V pairs at 2.79 Å and none at 3.90 Å (1.1 μB on V)", "energy_meV_per_magnetic_atom": -12.9}, {"order": "no moments", "energy_meV_per_magnetic_atom": 0}]}, "ground_state": {"method": "r²SCAN", "program": "dft", "energy_above_hull_meV_per_atom": 105}, "notes_on_the_results": {"notes": ["By their coarse meshes of k-points, the list's energies can be several meV off.", "Spins are opposed in all of the V–V pairs at 2.79 Å and in none at 2.99 Å. Only some starts reach its moments, and DFT often gives such a metal moments that the real one lacks, so this one's may not be real.", "This is the lowest state found from 21 collinear starts. The list's distances and energies, per V, are from rougher runs with fewer k-points, on one structure close to the final one. With the two compared states relaxed and with the full k-points, this state lies 72 meV per V below the state without moments."]}}